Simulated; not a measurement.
{"formula": "MoO3", "space_group": "Pna2_1", "property": "point defect", "of": {"defect": "Sb on Mo's site"}, "method": {"name": "HSE06 supercell at one k-point, with the atoms held where r²SCAN left them after a search in PBEsol, and corrected for its size", "program": "VASP 6.6.1, with our DFT code for the band gap and the permittivities, and pydefect 0.10.1 for the correction", "known_error": "Only two deep acceptors' levels were checked, which were 0.06 and 0.13 eV deeper than measured."}, "notes": ["Charges from +3 to −1 were calculated, in a supercell of 64 atoms whose images lie 10.6 Å apart. There, at one mean-value k-point, away from Γ, VASP relaxed 14 defect structures with PBEsol, and then, with r²SCAN, the best at each charge that the defect held. A relaxation stops, often at its first step in the second functional, once it is predicted to gain under 4 meV more in the first or 8 meV in the second, and that gain is counted. One that runs out of steps may have up to 50 meV left. The size correction (after Kumagai and Oba) uses a static permittivity of 10 to 125 by axis.", "The remaining notes are on the crystal's structure and ground state.", "The gap in r²SCAN is typically 20 to 30% too narrow, by our tests."], "caution": "Some of these results are doubtful; see the notes after them.", "values": {"stable_charges": null, "transition_levels": null}, "structure": {"cell": {"a": 5.587, "b": 5.423, "c": 7.164}, "sites": [["Mo", "4a", 0.0834, 0.006, 0], ["O", "4a", 0.0083, 0.9309, 0.2479], ["O", "4a", 0.1987, 0.2867, 0.4594], ["O", "4a", 0.2512, 0.7711, 0.5362]], "relaxed_in": "r²SCAN", "starting_structure": "a calculated one from the Alexandria database"}, "ground_state": {"method": "r²SCAN", "program": "our DFT code", "energy_above_hull_meV_per_atom": 0, "magnetic_order": "none"}, "notes_on_the_results": {"notes": ["VASP then ran HSE06 on five of the defect's structures and on the perfect cell, with the atoms held. Those are the states that were stable in r²SCAN or might become so, and the hybrid hasn't tested any other charge. The valence-band top is the perfect cell's highest level, moved by r²SCAN's step from its k-point to the true top, and the gap of 3.1 eV is HSE06's by our DFT code.", "Its levels in HSE06 aren't settled, since not every run finished soundly.", "Counting from the valence-band top, the study from r²SCAN's energies, in the same gap, has (+3/+2) at 0.02 eV; (+2/−1) at 1.26 eV. Not all of that study's levels are settled.", "These further numbers aren't settled. By HSE06's own states, at +2, +1, 0 and −1, (+2/−1) lies 1.44 eV above the valence-band top."]}, "run_times": {"this_property": ["Our DFT code, r²SCAN single point (16 atoms, 48 k-points): 8 s on 4 vCPUs (AMD EPYC).", "Our DFT code, HSE06 single point with band energies (16 atoms, 54 k-points, bands at 3 k-points): 83 s on 16 vCPUs (AMD EPYC).", "Our DFT code, r²SCAN single point with band energies (16 atoms, 96 k-points, bands at 4 k-points): 16 s on 4 vCPUs (AMD EPYC).", "Our DFT code, r²SCAN DFPT Γ-point phonons, permittivity and Born charges with their ground state (16 atoms, 72 k-points, further k-points of its own for the field's response): 51 s on 16 vCPUs (AMD EPYC).", "Our DFT code, r²SCAN DFPT Γ-point phonons with their ground state (16 atoms, 280 k-points): 91 s on 16 vCPUs (AMD EPYC).", "pydefect, finite-size charge corrections, 18 runs: 2 to 3 s each on 4 vCPUs (AMD EPYC), summing to 47 s.", "Its runs, timed or not, include those on the perfect crystal, and the semilocal search for the defect's structures."]}}